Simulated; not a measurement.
{"formula": "Pd3B", "space_group": "Pnma", "property": "lattice thermal conductivity", "of": {"temperature_K": 300}, "method": {"name": "the phonons' Boltzmann equation with three-phonon, four-phonon and isotope scattering but none by electrons, and wave-like tunnelling between branches, on forces from r²SCAN", "program": "The DFT code, phono3py 4.13 and FourPhonon 1.3, with our own scripts for the force constants", "known_error": "In our test on six metals, against the lattice's part in published calculations that have the electrons' scattering, three came within 15% and three were about 2 to 4 times too high, and four carbides and nitrides that we checked for their high values were 4 to 9 times too high."}, "notes": ["The conductivity is a mean over directions, for the perfect lattice as it is at 0 K, whether or not that survives to this temperature.", "The force constants were fitted to the forces in 86 randomly displaced supercells, without the long-range forces of Born charges, which need a gap.", "In r²SCAN the crystal has no gap, or one of under 0.1 eV. Heat that electrons carry, which is most of a good metal's, is left out, and so is their scattering of phonons. In our test, InAs, InSb and black phosphorus, whose calculated gaps are under 0.1 eV, came within 13% of their measured conductivities. Cu, TiC and θ-TaN came within 15% of the lattice's part in published calculations that have that scattering, but W was 4 times as high. Al was about 2 to 3.5 times as high as published even without it. TiN, HfN, TaC and NbC, which were checked for their high values, were 4 to 9 times as high as published lattice parts.", "The strongest bonds set the cubic forces' share, which says little of a loosely held atom.", "The carriers' medians are weighted by the heat that each mode carries, and that of the free path needn't be the product of the other two. These medians follow whichever modes still carry the heat, so more scattering can raise them.", "Branches are counted from the lowest at each wavevector.", "The phonons' mesh has 405 wavevectors, and a listed mode's share of the heat is that of all its equivalent wavevectors together. The modes nearest Γ also stand for the longer waves that the mesh misses, so their shares, and those of the lowest frequencies, depend on the mesh.", "Tunnelling between branches is in the conductivity, and is left out of the shares of the heat and of the medians. Tunnelling isn't calculated again for any figure in grains, with one isotope or without four-phonon scattering.", "The grains' walls are taken to scatter every phonon.", "The heat capacity and the diffusivity too are the vibrations' alone.", "The supercells' electrons are smeared by 0.2 eV, which weakens any anomaly that comes from the Fermi surface.", "Wavevectors q are in the reciprocal axes of the conventional cell."], "structure": {"cell": {"a": 5.483, "b": 7.629, "c": 4.862}, "sites": [["Pd", "4c", 0.0387, 0.25, 0.1587], ["Pd", "8d", 0.1791, 0.0718, 0.6762], ["B", "4c", 0.3886, 0.25, 0.9349]], "relaxed_in": "r²SCAN", "starting_structure": "a measured one from the Crystallography Open Database"}, "values": {"conductivity_W_per_m_K": 3.4, "conductivity_by_axis_W_per_m_K": {"a": 4.1, "b": 2.8, "c": 3.2}, "isotopically_pure_conductivity_W_per_m_K": 3.4, "conductivity_in_100_nm_grains_W_per_m_K": 2.8, "lattice_thermal_diffusivity_mm2_per_s": 1.1, "isochoric_heat_capacity_MJ_per_m3_K": 2.94, "heat_carriers": {"median_free_path_nm": 10, "median_speed_km_per_s": 2.1, "median_lifetime_ps": 4.5, "percent_of_heat_capacity_that_carries_half_the_heat": 1.6}, "frequency_below_which_heat_is_carried_cm-1": {"50%": 63, "90%": 150}, "percent_of_heat_by_frequency_cm-1": {"0 to 20": 5, "20 to 40": 21, "40 to 60": 21, "60 to 80": 16, "80 to 100": 9, "100 to 120": 6, "120 to 140": 7, "140 to 160": 8, "160 to 180": 3, "over 180": 4}, "percent_of_heat_by_branch": {"1": 16, "2": 18, "3": 24, "4": 4, "5": 4, "6": 3, "7 to 48": 31}, "modes_that_carry_the_most_heat": [{"branch": 3, "at": "q = (0, 0, 1/9)", "equivalent_wavevectors": 2, "frequency_cm-1": 38, "speed_km_per_s": 4.9, "lifetime_ps": 25, "percent_of_heat": 3.6}, {"branch": 3, "at": "q = (1/9, 0, 0)", "equivalent_wavevectors": 2, "frequency_cm-1": 36, "speed_km_per_s": 5.2, "lifetime_ps": 26, "percent_of_heat": 3.5}, {"branch": 3, "at": "q = (1/9, 0, 1/9)", "equivalent_wavevectors": 4, "frequency_cm-1": 52, "speed_km_per_s": 4.8, "lifetime_ps": 14, "percent_of_heat": 3.3}, {"branch": 3, "at": "q = (0, 1/5, 0)", "equivalent_wavevectors": 2, "frequency_cm-1": 41, "speed_km_per_s": 4.6, "lifetime_ps": 17, "percent_of_heat": 2.6}, {"branch": 3, "at": "q = (1/9, 1/5, 1/9)", "equivalent_wavevectors": 8, "frequency_cm-1": 63, "speed_km_per_s": 4.3, "lifetime_ps": 7.5, "percent_of_heat": 2.6}, {"branch": 3, "at": "q = (1/9, 1/5, 0)", "equivalent_wavevectors": 4, "frequency_cm-1": 52, "speed_km_per_s": 4.4, "lifetime_ps": 12, "percent_of_heat": 2.5}, {"branch": 3, "at": "q = (0, 1/5, 1/9)", "equivalent_wavevectors": 4, "frequency_cm-1": 53, "speed_km_per_s": 4.4, "lifetime_ps": 8.8, "percent_of_heat": 1.8}, {"branch": 2, "at": "q = (0, 0, 1/9)", "equivalent_wavevectors": 2, "frequency_cm-1": 19, "speed_km_per_s": 2.5, "lifetime_ps": 37, "percent_of_heat": 1.4}], "heat_capacity_weighted_anharmonic_linewidth_percent_of_frequency": 3.9, "cubic_forces_at_classical_thermal_displacements_percent_of_harmonic": 20, "four_phonon_percent_of_heat_carrying_phonons_scattering": 7, "tunnelling_percent_of_conductivity": 10}, "ground_state": {"method": "r²SCAN", "program": "dft", "energy_above_hull_meV_per_atom": 0, "magnetic_order": "none"}, "notes_on_the_results": {"notes": ["The conductivity would be 8% higher without four-phonon scattering, and 1% lower in the relaxation-time approximation.", "Our own correction for the longest sound waves, which phono3py's mesh samples poorly, gives 11% of the conductivity.", "A separate calculation of its harmonic spectrum, by frozen waves, found no imaginary mode at its own wavevectors."]}, "run_times": {"this_property": ["Drawing of randomly displaced supercells: 2 s on 4 vCPUs (AMD EPYC).", "r²SCAN single point, 90 runs: from 30 s (48 atoms, 36 k-points) to 3.9 min (80 atoms, 48 k-points) on 16 vCPUs, summing to 96 min.", "phono3py and FourPhonon, phonon Boltzmann transport with three-phonon scattering and randomly sampled four-phonon processes, after a fit of force constants to given forces (16 atoms, 405 three-phonon q-points): 5.2 min on 16 vCPUs (AMD EPYC).", "Together these used 27 vCPU-hours."]}}